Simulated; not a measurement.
{"formula": "Y4HfIr5", "space_group": "P4/mmm", "property": "optical response and colour of a metal", "method": {"name": "r²SCAN", "program": "dft", "known_error": "In our tests on 21 metals, its reflectance near 633 nm missed the measured one by 4 percentage points in the median, but by 19 to 28 in copper, TiN and AuAl₂, and in an earlier test by 38 in VN."}, "notes": ["The spectrum is that of independent particles, without local fields or spin–orbit coupling. The free electrons' damping isn't calculated, but taken as 0.1 eV. The transitions between bands are smeared by 0.1 eV, and their lifetimes, which would smooth peaks and dips, are left out.", "A reflectance is a flat surface's at normal incidence, and the colour is that of its mirror reflection in daylight. They and ε are means over polarisations. The film is free-standing and has that mean ε, and the sunlight is AM1.5G. The sphere is far smaller than the wavelength, and a value for a range is a mean over photon energy. The dip is the lowest clear local minimum from 390 to 750 nm, and its place is only rough.", "The lowest plasmon is taken as the first energy at which ε₁ rises through zero with an ε₂ under 2, or under 5 if that zero is sharp. The strongest peak of energy loss can lie far higher. Over 8 eV ε₁ often grazes zero, so the plasmon can be many eV wide, and another zero could have counted. Its energy hasn't been tested against measurement."], "values": {"unscreened_plasma_energy_of_free_electrons_eV": 4.13, "least_unscreened_plasma_energy_over_polarisations_eV": 3.43, "polarisation_of_plasmon_and_onset": "along c", "lowest_plasmon_eV": 13.01, "interband_onset_eV": null, "reflectance_percent": {"450 nm": 33, "550 nm": 50, "633 nm": 59, "650 nm": 60}, "permittivity_at_633_nm": {"ε1": -6.4, "ε2": 12}, "dip_in_reflectance": {"wavelength_nm": 450, "reflectance_percent": 33}, "interband_ε2": {"0.5 eV": 109, "0.75 eV": 61, "1 eV": 41, "1.25 eV": 29, "1.5 eV": 18, "2 eV": 11, "3 eV": 8.7, "5 eV": 13}, "plasmonic_quality_−ε1/ε2_at_633_nm": 0.55, "colour_CIELAB": {"L*": 76, "a*": 4, "b*": 20, "C*": 20}, "sunlight_absorbed_by_an_opaque_piece_percent": 38, "daylight_through_a_10_nm_film_percent": 41, "width_of_hyperbolic_range_eV": 0.0, "absorption_of_a_small_sphere_in_water_um2_per_um3": {"400 to 700 nm": 22, "700 to 1350 nm": 4.9}, "mean_interband_ε2_from_800_to_2500_nm": 45}, "structure": {"cell": {"a": 3.312, "c": 17.715}, "sites": [["Y", "2g", 0, 0, 0.1971], ["Y", "2g", 0, 0, 0.399], ["Hf", "1a", 0, 0, 0], ["Ir", "1d", 0.5, 0.5, 0.5], ["Ir", "2h", 0.5, 0.5, 0.0863], ["Ir", "2h", 0.5, 0.5, 0.2959]], "relaxed_in": "r²SCAN", "starting_structure": "a calculated one from the Alexandria database"}, "ground_state": {"method": "r²SCAN", "program": "dft", "energy_above_hull_meV_per_atom": 3, "magnetic_order": "none"}, "notes_on_the_results": {"notes": ["The free electrons' plasma energy is 4.13 eV (3.4 across c and 5.3 along c). The plasmon is given for light polarised along c, where the crystal conducts best. That polarisation's ε₁ first rises through zero at 2.39 eV, but with an ε₂ of 6.3 that is too damped to count as a plasmon. The lowest zero that is sharp, or has little loss, is the plasmon at 13.01 eV.", "Up to 8 eV, the mean ε₂ of the transitions between bands has a local peak of 15 at 4.6 eV. For light polarised along c, the ε₂ of the transitions between bands is already over 1 at 0.3 eV, the lowest energy that is looked at, so no onset is given. A clear window, in which it stays under 1 just above the plasmon, is looked for only where the plasmon lies under 5 eV.", "At 633 nm, depending on the polarisation, it reflects 56% across c and 65% along c, a contrast of 9 points.", "Between 0.5 and 5 eV, a small sphere of it in water absorbs with its most prominent peak at 2.40 eV, where its cross-section for each volume is 31 μm² per μm³ and ε is 0.10 + 6.3i for the polarisation that absorbs most. By 5 eV that cross-section has risen further, to 41. The sphere's plasmon needs ε₁ near −3.5 and a small ε₂.", "From 4.67 eV to 4.86 eV, ε₁ is negative for one polarisation and positive for another, and that is the widest of several such stretches. But to count as hyperbolic it has to be larger in size than ε₂ in both, and no such range is 0.05 eV wide. Within that stretch it comes nearest at 4.74 eV, where ε is −0.67 + 14i across c and 0.60 + 14i along c."]}, "run_times": {"this_property": ["r²SCAN single point with independent-particle optics (10 atoms, 324 k-points, 162-point k-mesh for the optics, 185 bands, k·p interpolation between the k-points): 1.8 min on 4 vCPUs (AMD EPYC)."]}}